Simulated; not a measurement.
{"formula": "FeMoN2", "space_group": "P6_3/mmc", "property": "Bader charges", "method": {"name": "r²SCAN, with Bader's analysis of the density", "program": "our DFT code", "known_error": "In our tests on over 100 crystals, our DFT code's and VASP's mean charges of an element differed by 0.01 e in the median, and by about 0.3 e at most, in perchlorates, where our DFT code's match a calculation with all the electrons."}, "notes": ["A Bader charge is not an oxidation state: in a salt it's usually smaller, and in an alloy it also counts how the atoms share the space.", "Our own script averages the atoms' charges, and gives any maximum of the density on a bond between two like atoms of a non-metal or metalloid to those atoms.", "Electrons between the atoms, as in an electride, count as an atom's unless the density has a maximum there.", "The remaining notes are on the crystal's structure and ground state.", "r²SCAN can give a metal moments that are too large, or that the real one lacks, and can choose the wrong order."], "caution": "The crystal's structure or ground state is in some doubt; see the notes after the results.", "values": {"mean_charges_e": {"Fe": 1.26, "Mo": 1.66, "N": -1.46}, "mean_basin_volumes_Å3": {"Fe": 8.8, "Mo": 10.3, "N": 9.9}}, "structure": {"cell": {"a": 2.865, "c": 10.928}, "sites": [["Fe", "2a", 0, 0, 0], ["Mo", "2b", 0, 0, 0.25], ["N", "4f", "1/3", "2/3", 0.1303]], "relaxed_in": "r²SCAN", "starting_structure": "a calculated one from the Open Quantum Materials Database"}, "ground_state": {"method": "r²SCAN", "program": "our DFT code", "energy_above_hull_meV_per_atom": 0, "magnetic_order": "antiferromagnetic"}, "notes_on_the_results": {"notes": ["The remaining notes are on the crystal's structure and ground state.", "The Fe ions lie on a symmetry axis and, by a rough count from the net moment, may have their d level partly filled, and no run started from a Jahn–Teller distortion that alternates from ion to ion. So r²SCAN could have missed a gap that needs such a distortion, or an order of the orbitals or charges."]}, "run_times": {"this_property": ["Our DFT code, r²SCAN single point with Bader charges (8 atoms, 1,445 k-points, spin-polarised): 24 s on 16 vCPUs (AMD EPYC)."]}}